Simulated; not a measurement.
{"series": "Competing phases: rutile TiO₂ with n times 1 La for Ti and 1 Ta for Ti, in the lowest arrangement found, stress-free", "what_changes": "the share", "about": "These values are gathered from the members' own records, and the series may have further members that aren't given here. A pair of members is compared in the methods that have both. The methods disagree on it if two put it in opposite orders, each by more than any stated margin, and it's otherwise too close to tell if one is within that margin. Signs are counted likewise. A percentage is null where the mean size is within the margin. Agreement between methods doesn't show that they're right.", "quantities": [{"quantity": "the anatase phase's energy over the rutile one's, in meV per formula unit", "methods_and_checks": [{"for": ["n = 0"], "about": "DFT in VASP at 0 K, in small ordered cells, from structures that the learned potential PET-MAD proposed. Each functional has its own relaxations, but for HSE06, which is on the r²SCAN+rVV10 structures. Of the checks against measurements that bear on such cells, r²SCAN+rVV10 passed none and missed 1, as the members' records say. Every method here puts undoped anatase, brookite and α-PbO₂-type TiO₂ below rutile, though all three are measured to lie above it."}, {"for": ["n = 1 in 16 formula units, Ti₁₄LaTaO₃₂", "n = 1 in 8 formula units, Ti₆LaTaO₁₆"], "about": "DFT in VASP at 0 K, in small ordered cells, from structures that the learned potential PET-MAD proposed. Each functional has its own relaxations, but for HSE06, which is on the r²SCAN+rVV10 structures. Of the checks against measurements that bear on such cells, r²SCAN+rVV10 passed none and missed 1, as the members' records say. A doped cell is one arrangement in one shape of cell, either of which can decide the sign of a change. Every method here puts undoped anatase, brookite and α-PbO₂-type TiO₂ below rutile, though all three are measured to lie above it."}], "members": [{"member": "n = 0", "r²SCAN+rVV10": -4.3, "PBEsol": -62.8, "LDA": -34.6, "HSE06": -91.3}, {"member": "n = 1 in 16 formula units, Ti₁₄LaTaO₃₂", "note": "The rutile cell is partly rebuilt, since its framework has 1 bond that the ideal phase lacks. ", "r²SCAN+rVV10": 0.8, "PBEsol": -59.2, "LDA": -25.4, "HSE06": -101.2}, {"member": "n = 1 in 8 formula units, Ti₆LaTaO₁₆", "note": "As the cell repeats, its added La and Ta atoms form endless rows of sites under 4.7 Å apart. The rutile cell ends in another form in PBEsol than in the LDA, so their values are for different structures, in which some distances differ by about 0.5 Å or more, even at one volume. The rutile cell is partly rebuilt, since in r²SCAN+rVV10, PBEsol and the LDA its framework has 1 bond that the ideal phase lacks.", "r²SCAN+rVV10": -65.2, "PBEsol": -88.1, "LDA": -96.4, "HSE06": -105.1}], "agreement": {"margin": 1.5, "all methods": {"on_each_member's_sign": {"agree": 2, "disagree": 0, "too_close_to_tell": 1}, "on_each_pair's_order": {"agree": 2, "disagree": 1}}, "PBEsol against r²SCAN+rVV10": {"on_each_member's_sign": {"agree": 2, "disagree": 0, "too_close_to_tell": 1}, "on_each_pair's_order": {"agree": 3, "disagree": 0}, "mean_difference": -47.1, "mean_absolute_difference_as_percent_of_the_mean_size": 201.1, "mean_absolute_difference_in_changes_between_members_as_percent_of_their_mean_size": 56.2}, "LDA against r²SCAN+rVV10": {"on_each_member's_sign": {"agree": 2, "disagree": 0, "too_close_to_tell": 1}, "on_each_pair's_order": {"agree": 3, "disagree": 0}, "mean_difference": -29.2, "mean_absolute_difference_as_percent_of_the_mean_size": 124.8, "mean_absolute_difference_in_changes_between_members_as_percent_of_their_mean_size": 7.6}, "HSE06 against r²SCAN+rVV10": {"on_each_member's_sign": {"agree": 2, "disagree": 0, "too_close_to_tell": 1}, "on_each_pair's_order": {"agree": 2, "disagree": 1}, "mean_difference": -76.3, "mean_absolute_difference_as_percent_of_the_mean_size": 325.6, "mean_absolute_difference_in_changes_between_members_as_percent_of_their_mean_size": 94.1}}}, {"quantity": "the α-PbO₂-type phase's energy over the rutile one's, in meV per formula unit", "methods_and_checks": [{"for": ["n = 0"], "about": "DFT in VASP at 0 K, in small ordered cells, from structures that the learned potential PET-MAD proposed. Each functional has its own relaxations, but for HSE06, which is on the r²SCAN+rVV10 structures. Of the checks against measurements that bear on such cells, r²SCAN+rVV10 passed none and missed 1, as the members' records say. Every method here puts undoped anatase, brookite and α-PbO₂-type TiO₂ below rutile, though all three are measured to lie above it."}, {"for": ["n = 1 in 16 formula units, Ti₁₄LaTaO₃₂", "n = 1 in 8 formula units, Ti₆LaTaO₁₆"], "about": "DFT in VASP at 0 K, in small ordered cells, from structures that the learned potential PET-MAD proposed. Each functional has its own relaxations, but for HSE06, which is on the r²SCAN+rVV10 structures. Of the checks against measurements that bear on such cells, r²SCAN+rVV10 passed none and missed 1, as the members' records say. A doped cell is one arrangement in one shape of cell, either of which can decide the sign of a change. Every method here puts undoped anatase, brookite and α-PbO₂-type TiO₂ below rutile, though all three are measured to lie above it."}], "members": [{"member": "n = 0", "r²SCAN+rVV10": -26.6, "PBEsol": -22.4, "LDA": -28.5, "HSE06": -6.2}, {"member": "n = 1 in 16 formula units, Ti₁₄LaTaO₃₂", "note": "The rutile cell is partly rebuilt, since its framework has 1 bond that the ideal phase lacks. The α-PbO₂-type cell is partly rebuilt, since its framework has 3 bonds that the ideal phase lacks.", "r²SCAN+rVV10": -73.3, "PBEsol": -62.8, "LDA": -80.4, "HSE06": -49.2}, {"member": "n = 1 in 8 formula units, Ti₆LaTaO₁₆", "note": "As the cell repeats, its added La and Ta atoms form endless rows of sites under 4.7 Å apart. The rutile cell ends in another form in PBEsol than in the LDA, so their values are for different structures, in which some distances differ by about 0.5 Å or more, even at one volume. The rutile cell is partly rebuilt, since in r²SCAN+rVV10, PBEsol and the LDA its framework has 1 bond that the ideal phase lacks. The α-PbO₂-type cell is partly rebuilt, since its framework has 4 bonds that the ideal phase lacks.", "r²SCAN+rVV10": -138.7, "PBEsol": -95.2, "LDA": -173.9, "HSE06": -42.8}], "agreement": {"margin": 1.5, "all methods": {"on_each_member's_sign": {"agree": 3, "disagree": 0}, "on_each_pair's_order": {"agree": 2, "disagree": 1}}, "PBEsol against r²SCAN+rVV10": {"on_each_member's_sign": {"agree": 3, "disagree": 0}, "on_each_pair's_order": {"agree": 3, "disagree": 0}, "mean_difference": 19.4, "mean_absolute_difference_as_percent_of_the_mean_size": 24.4, "mean_absolute_difference_in_changes_between_members_as_percent_of_their_mean_size": 35.1}, "LDA against r²SCAN+rVV10": {"on_each_member's_sign": {"agree": 3, "disagree": 0}, "on_each_pair's_order": {"agree": 3, "disagree": 0}, "mean_difference": -14.7, "mean_absolute_difference_as_percent_of_the_mean_size": 18.5, "mean_absolute_difference_in_changes_between_members_as_percent_of_their_mean_size": 29.7}, "HSE06 against r²SCAN+rVV10": {"on_each_member's_sign": {"agree": 3, "disagree": 0}, "on_each_pair's_order": {"agree": 2, "disagree": 1}, "mean_difference": 46.8, "mean_absolute_difference_as_percent_of_the_mean_size": 58.8, "mean_absolute_difference_in_changes_between_members_as_percent_of_their_mean_size": 67.4}}}]}